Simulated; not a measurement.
{"formula": "Ag14InSb", "space_group": "Amm2", "property": "Bader charges", "method": {"name": "r²SCAN, with Bader's analysis of the density", "program": "our DFT code", "known_error": "In our tests on over 100 crystals, our DFT code's and VASP's mean charges of an element differed by 0.01 e in the median, and by about 0.3 e at most, in perchlorates, where our DFT code's match a calculation with all the electrons."}, "notes": ["Sites are numbered by element in the order of the structure's list, and are given only where an element's atoms differ by 0.05 e or more.", "A Bader charge is not an oxidation state: in a salt it's usually smaller, and in an alloy it also counts how the atoms share the space.", "Our own script averages the atoms' charges, and gives any maximum of the density on a bond between two like atoms of a non-metal or metalloid to those atoms.", "Electrons between the atoms, as in an electride, count as an atom's unless the density has a maximum there.", "The values leave out spin–orbit coupling."], "values": {"mean_charges_e": {"Ag": -0.03, "In": 0.41, "Sb": -0.04}, "charges_of_unlike_sites_e": {"Ag1": 0.01, "Ag2": -0.01, "Ag3": 0.0, "Ag4": -0.05, "Ag5": 0.0, "Ag6": -0.07, "Ag7": -0.03}, "mean_basin_volumes_Å3": {"Ag": 17.9, "In": 18.4, "Sb": 22.4}}, "structure": {"cell": {"a": 9.574, "b": 6.015, "c": 10.105}, "sites": [["Ag", "2a", 0, 0, 0], ["Ag", "2a", 0, 0, 0.4993], ["Ag", "4c", 0.2439, 0, 0.1684], ["Ag", "4c", 0.2457, 0, 0.6691], ["Ag", "4d", 0, 0.2495, 0.7483], ["Ag", "4e", 0.5, 0.2489, 0.0862], ["Ag", "8f", 0.2413, 0.247, 0.9215], ["In", "2b", 0.5, 0, 0.8356], ["Sb", "2b", 0.5, 0, 0.3381]], "relaxed_in": "r²SCAN", "starting_structure": "a calculated one from the Alexandria database"}, "ground_state": {"method": "r²SCAN", "program": "our DFT code", "energy_above_hull_meV_per_atom": 57, "magnetic_order": "none"}, "run_times": {"this_property": ["Our DFT code, r²SCAN single point with Bader charges (16 atoms, 864 k-points): 1.9 min on 16 vCPUs (Intel Xeon)."]}}